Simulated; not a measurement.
{"formula": "AlCl3", "space_group": "C2/m", "property": "relaxed structure and ground state", "method": {"name": "r²SCAN", "program": "ABINIT 10.8.3", "in_general": "The crystal is relaxed with density functional theory in ABINIT, a plane-wave PAW code, using r²SCAN, a meta-GGA functional, with spin. DFT starts from a learned potential's guess (PET-MAD or PET-OMat) where that lies near the starting structure, and from the starting structure too where the guess goes far. A few collinear magnetic orders are tried wherever a moment survives, and the relaxation keeps the starting symmetry unless such an order lowers it. All this is at 0 K, for perfectly ordered crystals, without zero-point energy, spin–orbit coupling, a Hubbard U or long-range dispersion forces. ABINIT's PAW files are the JTH set, which was made with PBE."}, "structure": {"cell": {"a": 5.972, "b": 10.331, "c": 6.37, "beta": 107.29}, "sites": [["Al", "4g", 0, 0.1667, 0], ["Cl", "4i", 0.2085, 0, 0.2188], ["Cl", "8j", 0.2511, 0.1796, 0.7822]], "relaxed_in": "r²SCAN", "starting_structure": "a measured one from the Crystallography Open Database", "before_relaxation": {"space_group": "C2/m", "cell": {"a": 5.914, "b": 10.234, "c": 6.148, "beta": 108.25}, "sites": [["Al", "4g", 0, 0.1662, 0], ["Cl", "4i", 0.2147, 0, 0.2263], ["Cl", "8j", 0.2482, 0.1787, 0.7752]]}}, "values": {"volume_Å3_per_atom": 23.45, "density_g_per_cm3": 2.36, "formation_energy_eV_per_atom": -1.772, "band_gap_eV": 5.94, "least_direct_gap_eV": 5.98, "magnetic_order": "none"}, "measured": ["Measured at an unlisted temperature: a = 5.914 Å, b = 10.234 Å, c = 6.148 Å and β = 108.25° (Zhurnal Neorganicheskoi Khimii 37, 266, 1992; COD 1535669). The relaxed volume is 6.2% larger. In the measured cell, the relaxed fractional coordinates put every atom within 0.05 Å of its measured place."], "notes_on_the_results": {"notes": ["Relaxed AlCl₃: space group C2/m, 8 atoms in the primitive cell, 23.45 Å³ per atom, 2.36 g/cm³", "Neighbours: Al has 6 Cl at 2.33 Å [AlCl₆ octahedron, angles 85 to 94°]. Cl1 has 2 Al at 2.33 Å (95° apart). Cl2 has 2 Al at 2.33 Å (95° apart). The shortest Al–Al distance is 3.44 Å.", "The strongest bonds, judged by their lengths, form layers, and the shortest contact between those is Cl–Cl at 3.88 Å.", "Formation energy: −1.772 eV per atom, from fcc Al (space group Fm-3m) and Cl₂ molecules.", "Magnetism: no moments survive from a start with parallel spins.", "Band gap (r²SCAN): 5.94 eV, indirect, from the zone-boundary point k = (0, 1, 0) to the zone-boundary point k = (0.5, 0.5, −0.5). The least direct gap is 5.98 eV, at the zone-boundary point k = (0, 1, 0). Here k is in the reciprocal axes of the conventional cell."]}, "run_times": {"this_calculation": ["ABINIT, r²SCAN single point (8 atoms, 3×3×3 k-mesh, spin-polarised, light settings): 90 s on 16 vCPUs (AMD EPYC).", "The learned potential PET-OMat, finite-difference Hessian to precondition DFT's relaxation, 2 runs (8 atoms): 10 to 18 s each on 4 vCPUs.", "ABINIT, r²SCAN relaxation, 2 runs (8 atoms, 4 steps): 4.9 min (3×3×3 k-mesh) and 10 min (5×5×5 k-mesh) on 16 vCPUs (AMD EPYC).", "ABINIT, r²SCAN single point with band energies (8 atoms, 60 k-points, bands at 178 k-points): 2.5 min on 16 vCPUs (Intel Xeon).", "Together these used 5.1 vCPU-hours."]}}